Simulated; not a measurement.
{"formula": "MgAu14Ga", "space_group": "P4/mmm", "property": "relaxed structure and formation energy", "method": {"name": "r²SCAN", "program": "dft", "known_error": "On alloys and other crystals with few anions or none in our tests, it missed measured formation enthalpies by 0.05 eV per atom and volumes by 1.5% on average. Its competing phases and elements may have used any of our builds. Put on one zero, their energies agreed within 0.13 meV per atom in nine of ten, but about one magnetic run in fifty ended in another state."}, "notes": ["A learned potential took the relaxation's first steps, and DFT finished it. No distortion of lower symmetry was looked for, except any that an order of spins or orbitals brings, so the crystal may be unstable against one.", "The values with spin–orbit coupling rest on a further run, with no atom moved. All the others leave it out.", "The hull is built from a list of measured and predicted phases of these elements, in the same method. Most of those were relaxed by a learned potential and then loosely by DFT, which in a few left the potential's cell as it was.", "In our tests the cohesive energies of 22 transition metals missed by 0.4 eV per atom on average, and a compound carries its elements' errors in proportion.", "The states at the Fermi level are averaged over about 0.1 eV.", "A label such as Au1 counts that element's sites, in the structure's order.", "The formation energy is relative to hcp Mg, fcc Au and α-Ga.", "Our list of phases has no other structure of this formula, so none was compared."], "values": {"formation_energy_eV_per_atom": -0.11, "energy_above_hull_meV_per_atom": 26, "cohesive_energy_eV_per_atom": 3.39, "band_gap_eV": 0.0, "states_at_fermi_level_per_eV_per_atom": 0.33, "unenhanced_sommerfeld_coefficient_mJ_per_K2_per_mol_of_atoms": 0.77, "density_g_per_cm3": 17.05, "volume_Å3_per_atom": 17.36, "magnetic_order": "none", "formation_energy_with_spin_orbit_eV_per_atom": -0.112, "band_gap_with_spin_orbit_eV": 0.0, "states_at_fermi_level_with_spin_orbit_per_eV_per_atom": 0.33, "dimensions_of_bonding": 3, "is_polar": false, "nearest_neighbours_Å": {"Au–Au": 2.87, "Au–Ga": 2.87, "Mg–Au": 2.87}, "neighbours": {"Mg": "12 Au (8 at 2.87 and 4 at 2.90 Å) [cuboctahedron]", "Au1, Au2 and Au3": "12 Au at 2.90 to 2.94 Å [cuboctahedron]", "Au4": "8 Au at 2.87 Å, 2 Mg at 2.90 Å and 2 Ga at 2.90 Å [cuboctahedron]", "Au5": "1 Ga at 2.87 Å, 10 Au at 2.87 to 2.94 Å and 1 Mg at 2.87 Å [cuboctahedron]", "Ga": "12 Au (8 at 2.87 and 4 at 2.90 Å) [cuboctahedron]"}, "lowest_mixture_of_other_formulas": [{"formula": "MgAu10", "space_group": "C2/m", "share_of_atoms": 0.688, "formation_energy_eV_per_atom": -0.155, "structure_is_by_analogy": true}, {"formula": "Au3Ga2", "space_group": "Pnma", "share_of_atoms": 0.156, "formation_energy_eV_per_atom": -0.187, "structure_is_from": "Alexandria"}, {"formula": "Au", "share_of_atoms": 0.156}], "energy_above_that_mixture_meV_per_atom": 26}, "structure": {"cell": {"a": 5.81, "c": 8.227}, "sites": [["Mg", "1a", 0, 0, 0], ["Au", "1b", 0, 0, 0.5], ["Au", "1d", 0.5, 0.5, 0.5], ["Au", "2e", 0, 0.5, 0.5], ["Au", "2f", 0, 0.5, 0], ["Au", "8r", 0.25, 0.25, 0.2444], ["Ga", "1c", 0.5, 0.5, 0]], "relaxed_in": "r²SCAN", "before_relaxation": {"source": "a calculated one from the Alexandria database", "space_group": "P4/mmm", "cell": {"a": 5.984, "c": 8.017}, "sites": [["Mg", "1a", 0, 0, 0], ["Au", "1b", 0, 0, 0.5], ["Au", "1d", 0.5, 0.5, 0.5], ["Au", "2e", 0, 0.5, 0.5], ["Au", "2f", 0, 0.5, 0], ["Au", "8r", 0.2501, 0.2501, 0.2455], ["Ga", "1c", 0.5, 0.5, 0]]}}, "notes_on_the_results": {"notes": ["The relaxed crystal is itself among the listed phases, one from Alexandria.", "No lower state came from starting with parallel spins."]}, "run_times": {"relaxation_and_ground_state": ["The learned potential PET-MAD, first guess at the structure, which DFT may not use (16 atoms): 8 s on 4 vCPUs (AMD EPYC).", "r²SCAN single point, 4 runs (16 atoms): from 14 s (108 k-points, light settings) to 24 s (108 k-points, spin-polarised, light settings) on 4 vCPUs (Intel Xeon), summing to 77 s.", "r²SCAN single point (16 atoms, 768 k-points): 27 s on 16 vCPUs (Intel Xeon).", "r²SCAN relaxation, 2 runs (16 atoms): 20 s (150 k-points, 6 steps) and 35 s (768 k-points, 5 steps) on 16 vCPUs (Intel Xeon).", "r²SCAN single point with band energies (16 atoms, 150 k-points, bands at 97 k-points): 26 s on 16 vCPUs (Intel Xeon).", "r²SCAN single point with density of states (16 atoms, 64 k-points, 512-point k-mesh for the density of states): 19 s on 16 vCPUs (Intel Xeon).", "r²SCAN+SOC single point with density of states (16 atoms, 64 k-points, 512-point k-mesh for the density of states): 61 s on 16 vCPUs (Intel Xeon).", "Together these used 56 vCPU-minutes."]}}